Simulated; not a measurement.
{"formula": "RbGeBr3", "space_group": "R3m", "property": "orbital make-up of the electronic states", "method": {"name": "r²SCAN+rVV10, with Löwdin's projections of the states", "program": "our DFT code", "known_error": "In our tests on 61 crystals, our DFT code and VASP agreed within 0.05 eV on a centre and 1 point on a share nine times in ten, but another choice of orbitals often changes a share by 10 to 60% of itself, and typically moves a centre by 0.1 eV, or by 0.3 for an early metal's d and 0.7 for a metal's p."}, "notes": ["Our DFT code projects the states on free atoms' orbitals, made orthogonal by Löwdin's method, and our own script averages over energy, so counts and shares are approximate.", "A shell's centre is the mean energy of the middle 80% of its filled states, over all its element's atoms, and its marks are the means around their 10% and 90% points. Its count includes its share of the bonds, so a formally empty shell has one too.", "Energies are from the valence-band top, and states are counted down to −17 eV. A shell may have gaps between its marks, so its centre is a mean and needn't be a level. Weight in a distant band can pull a mark far out, and the centre too.", "The shares of the highest filled and the lowest empty state are means over any states that are degenerate with them. Those within 0.3 eV can differ, since a flatter band nearby can outweigh that state.", "The rest of the states lies in shells that aren't named, such as most elements' outer s, or in no orbital, as between the atoms. Most metals' empty p shells aren't projected on, so their neighbours' counts and shares take in part of that weight.", "These states are calculated without spin–orbit coupling, which would split Br 4p and Rb 4p."], "caution": "Some of these results are doubtful; see the notes after them.", "structure": {"cell": {"a": 7.724, "c": 9.771}, "sites": [["Rb", "3a", 0, 0, 0], ["Ge", "3a", 0, 0, 0.4864], ["Br", "9b", 0.1628, 0.8372, 0.3494]], "relaxed_in": "r²SCAN+rVV10", "starting_structure": "a calculated one from the Materials Cloud three-dimensional crystals database, as copied in the data set Massive Atomic Diversity"}, "values": {"filled_shells": {"Rb 4p": {"electrons_per_atom": 6.0, "centre_eV": -11.83, "lower_mark_eV": -11.8, "upper_mark_eV": -11.8}, "Ge 4s": {"electrons_per_atom": 1.9, "centre_eV": -7.44, "lower_mark_eV": -11.7, "upper_mark_eV": -1.6}, "Ge 4p": {"electrons_per_atom": 1.8, "centre_eV": null, "lower_mark_eV": null, "upper_mark_eV": -2.2}, "Br 4p": {"electrons_per_atom": 5.4, "centre_eV": -3.58, "lower_mark_eV": -5.6, "upper_mark_eV": -2.5}}, "shares_within_0.3_eV_of_the_valence_band_top_percent": {"Br 4p": 50, "Ge 4s": 33, "Ge 4p": 15, "the rest": 2}, "shares_within_0.3_eV_of_the_conduction_band_bottom_percent": {"Ge 4p": 75, "Br 4p": 9, "Ge 4s": 2, "the rest": 13}, "shares_of_the_highest_filled_state_percent": {"Br 4p": 54, "Ge 4s": 36, "Ge 4p": 9, "the rest": 1}, "shares_of_the_lowest_empty_state_percent": {"Ge 4p": 74, "Br 4p": 9, "Ge 4s": 4, "the rest": 14}}, "ground_state": {"method": "r²SCAN+rVV10", "program": "our DFT code", "energy_above_hull_meV_per_atom": 20, "magnetic_order": "none"}, "notes_on_the_results": {"notes": ["Part of Ge 4p lies far down, among the s bands, which pull its lower mark down to −15.9 eV, and can pull its centre too, which comes out at −5.95 eV, so neither is given as a value.", "The highest energy at which Rb 4p holds most of the states is −11.75 eV, and the next band begins 1.75 eV above that.", "At the valence-band top the band is so light that few k-points lie near it, so the shares within 0.3 eV of it may be off by 10 points.", "The remaining notes are on the crystal's structure and ground state.", "The crystal lies 20 meV per atom above another structure of this formula, one built by analogy with a form of RbGeI₃, in space group P2_12_12_1.", "Another structure of this formula, a measured one (COD 1541040) in space group Pna2_1, lies 16 meV per atom below the crystal.", "At its size, the gap in r²SCAN+rVV10 is typically 20 to 40% too narrow, by our tests, and can be under half the real one."]}, "run_times": {"this_property": ["Our DFT code, r²SCAN+rVV10 single point with density of states (5 atoms, 6×6×6 k-mesh, 10×10×10 k-mesh for the density of states): 13 s on 16 vCPUs (AMD EPYC)."]}}